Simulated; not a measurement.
{"formula": "ZnGa3Sb4", "space_group": "I-42m", "property": "orbital make-up of the electronic states", "method": {"name": "r²SCAN+rVV10, with Löwdin's projections of the states", "program": "our DFT code", "known_error": "In our tests on 61 crystals, our DFT code and VASP agreed within 0.05 eV on a centre and 1 point on a share nine times in ten, but another choice of orbitals often changes a share by 10 to 60% of itself, and typically moves a centre by 0.1 eV, or by 0.3 for an early metal's d and 0.7 for a metal's p."}, "notes": ["Our DFT code projects the states on free atoms' orbitals, made orthogonal by Löwdin's method, and our own script averages over energy, so counts and shares are approximate.", "A shell's centre is the mean energy of the middle 80% of its filled states, over all its element's atoms, and its marks are the means around their 10% and 90% points. Its count includes its share of the bonds, so a formally empty shell has one too.", "In our tests against measurement (in arXiv:1505.05245 and arXiv:2007.11150), r²SCAN put the d states of Zn and Cd 1.6 to 3.2 eV too high.", "Energies are from the Fermi level, and states are counted down to −17 eV. A shell may have gaps between its marks, so its centre is a mean and needn't be a level. Weight in a distant band can pull a mark far out, and the centre too.", "Densities of states are of both spins, and are converged to about 5%, except beside narrow peaks and in dips. Those at the Fermi level are averaged over about 0.1 eV, so beside a steep edge they take in its tail.", "The rest of the states lies in shells that aren't named, such as most elements' outer s, or in no orbital, as between the atoms. Most metals' empty p shells aren't projected on, so their neighbours' counts and shares take in part of that weight.", "These states are calculated without spin–orbit coupling, which would split Sb 5p."], "values": {"filled_shells": {"Zn 3d": {"electrons_per_atom": 10.0, "centre_eV": -6.87, "lower_mark_eV": -7.0, "upper_mark_eV": -6.7}, "Ga 4s": {"electrons_per_atom": 1.2, "centre_eV": -6.55, "lower_mark_eV": -10.3, "upper_mark_eV": -3.3}, "Ga 4p": {"electrons_per_atom": 2.0, "centre_eV": null, "lower_mark_eV": null, "upper_mark_eV": -0.8}, "Sb 5s": {"electrons_per_atom": 1.5, "centre_eV": -9.03, "lower_mark_eV": -10.5, "upper_mark_eV": -4.3}, "Sb 5p": {"electrons_per_atom": 3.5, "centre_eV": -2.33, "lower_mark_eV": -5.8, "upper_mark_eV": -0.5}}, "states_at_the_fermi_level_per_eV_per_atom": 0.29, "mean_states_per_eV_per_atom_in_ranges_from_the_fermi_level": {"−1.5 to 0 eV": 0.61, "−0.3 to 0 eV": 0.45, "0 to 0.3 eV": 0.24, "0 to 1.5 eV": 0.083}, "shares_at_the_fermi_level_percent": {"Sb 5p": 76, "Ga 4p": 16, "Sb 5s": 2, "Ga 4s": 1, "Zn 3d": 1, "the rest": 4}, "states_at_the_fermi_level_per_eV_per_atom_of_its_element": {"Zn 3d": 0.023, "Ga 4s": 0.008, "Ga 4p": 0.13, "Sb 5s": 0.009, "Sb 5p": 0.44}}, "structure": {"cell": {"a": 6.078, "c": 12.158}, "sites": [["Zn", "2a", 0, 0, 0], ["Ga", "2b", 0, 0, 0.5], ["Ga", "4d", 0, 0.5, 0.25], ["Sb", "8i", 0.2477, 0.2477, 0.1236]], "relaxed_in": "r²SCAN+rVV10", "starting_structure": "a calculated one from the Alexandria database"}, "ground_state": {"method": "r²SCAN+rVV10", "program": "our DFT code", "energy_above_hull_meV_per_atom": 32, "magnetic_order": "none"}, "notes_on_the_results": {"notes": ["Part of Ga 4p lies far down, among the s bands, which pull its lower mark down to −9.5 eV, and can pull its centre too, which comes out at −3.53 eV, so neither is given as a value.", "Within 1.5 eV of the Fermi level the density of states, per eV and atom and averaged over about 0.1 eV, is highest (0.80) at −1.15 eV. Unaveraged, it is under 0.002, as in a gap or a very light band, from about +0.85 to +1.50 eV."]}, "run_times": {"this_property": ["Our DFT code, r²SCAN+rVV10 single point with density of states (8 atoms, 7×7×7 k-mesh, 12×12×12 k-mesh for the density of states): 32 s on 16 vCPUs (AMD EPYC)."]}}